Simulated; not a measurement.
{"formula": "Sr2RhPt3As4", "space_group": "P-4m2", "property": "Bader charges", "method": {"name": "r²SCAN, with Bader's analysis of the density", "program": "our DFT code", "known_error": "In our tests on over 100 crystals, our DFT code's and VASP's mean charges of an element differed by 0.01 e in the median, and by about 0.3 e at most, in perchlorates, where our DFT code's match a calculation with all the electrons."}, "notes": ["Sites are numbered by element in the order of the structure's list, and are given only where an element's atoms differ by 0.05 e or more.", "A Bader charge is not an oxidation state: in a salt it's usually smaller, and in an alloy it also counts how the atoms share the space.", "Our own script averages the atoms' charges, and gives any maximum of the density on a bond between two like atoms of a non-metal or metalloid to those atoms.", "Electrons between the atoms, as in an electride, count as an atom's unless the density has a maximum there.", "The values leave out spin–orbit coupling."], "structure": {"cell": {"a": 4.47, "c": 9.883}, "sites": [["Sr", "2g", 0, 0.5, 0.2539], ["Rh", "1a", 0, 0, 0], ["Pt", "1b", 0.5, 0.5, 0], ["Pt", "2g", 0, 0.5, 0.6191], ["As", "1c", 0.5, 0.5, 0.5], ["As", "1d", 0, 0, 0.5], ["As", "2g", 0, 0.5, 0.8752]], "relaxed_in": "r²SCAN", "starting_structure": "a calculated one from the Alexandria database"}, "values": {"mean_charges_e": {"Sr": 1.44, "Rh": -0.31, "Pt": -0.74, "As": -0.09}, "charges_of_unlike_sites_e": {"Pt1": -0.66, "Pt2": -0.78, "As1": -0.01, "As2": -0.03, "As3": -0.15}, "mean_basin_volumes_Å3": {"Sr": 17.7, "Rh": 19.8, "Pt": 22.7, "As": 18.6}}, "ground_state": {"method": "r²SCAN", "program": "our DFT code", "energy_above_hull_meV_per_atom": 89, "magnetic_order": "none"}, "run_times": {"this_property": ["Our DFT code, r²SCAN single point with Bader charges (10 atoms, 432 k-points): 42 s on 4 vCPUs (AMD EPYC)."]}}